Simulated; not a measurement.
{"formula": "Zr6RuPt", "space_group": "I4/mmm", "property": "Mössbauer parameters", "of": {"nucleus": "99Ru"}, "method": {"name": "r²SCAN", "program": "dft", "known_error": "In our tests its isomer shifts missed 11 measured ones by 0.06 mm/s on average, of a range of 1.9."}, "notes": ["The parameters are for atoms at rest. Velocities are for the γ ray of 89.4 keV. The coupling is eQVzz, for the excited level's tabulated quadrupole moment Q of +231 mb (Stone, IAEA, INDC(NDS)-0833, 2021).", "The isomer shift is against Ru metal, from the density at the nucleus by a straight line that is fitted to the measured shifts of 11 sites. Four of those are complex ions, which we calculated in salts of our own choice. We haven't compared this nucleus's calculated couplings with measured ones.", "Spin–orbit coupling is left out, which can move the gradients at and beside Pt. In our tests it moved some heavy elements' by next to nothing, and Bi's in Bi₂Se₃ by over half."], "structure": {"cell": {"a": 4.701, "c": 14.8}, "sites": [["Zr", "4e", 0, 0, 0.2486], ["Zr", "8g", 0, 0.5, 0.1097], ["Ru", "2a", 0, 0, 0], ["Pt", "2b", 0, 0, 0.5]], "relaxed_in": "r²SCAN", "starting_structure": "a calculated one from the Alexandria database"}, "values": {"sites": {"Ru": {"isomer_shift_mm_per_s": 0.02, "quadrupole_coupling_mm_per_s": -0.56, "Vzz_1e21_V_per_m2": -7.2, "asymmetry": 0, "Vzz_axis": "along c"}}}, "ground_state": {"method": "r²SCAN", "program": "dft", "energy_above_hull_meV_per_atom": 82, "magnetic_order": "none"}, "notes_on_the_results": {"notes": ["By Löwdin's projections, Ru's d orbitals hold 7.48 electrons, and dxy + dx²−y² − (dxz + dyz)/2 − dz² is +0.01, with z along the axis of Vzz. These counts move charge from anions to cations, so they compare only between sites with like neighbours, and to about 0.03 electron. A positive imbalance makes Vzz more positive, but uneven p orbitals, which aren't counted, often outweigh it."]}, "run_times": {"this_property": ["r²SCAN single point with electric field gradients (8 atoms, 2,700 k-points): 10 s on 16 vCPUs (AMD EPYC).", "r²SCAN single point with electric field gradients (8 atoms, 1,125 k-points): 12 s on 4 vCPUs (AMD EPYC).", "r²SCAN single point (8 atoms, 576 k-points): 21 s on 4 vCPUs (Intel Xeon).", "Together these used 4.9 vCPU-minutes."]}}